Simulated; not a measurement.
{"formula": "Ca2Ge", "space_group": "Pnma", "property": "relaxed structure and ground state", "method": {"name": "r²SCANh", "program": "dft", "in_general": "The crystal is relaxed with density functional theory in a plane-wave PAW code, using r²SCANh, a hybrid of r²SCAN with a tenth of exact exchange, with spin. DFT starts from a learned potential's guess (PET-MAD or PET-OMat) where that lies near the starting structure, and from the starting structure too where the guess goes far. A few collinear magnetic orders are tried wherever a moment survives, and the relaxation keeps the starting symmetry unless such an order lowers it. All this is at 0 K, for perfectly ordered crystals, without zero-point energy, spin–orbit coupling, a Hubbard U or long-range dispersion forces. Here r²SCAN relaxes each crystal first and searches its magnetic orders. r²SCANh then relaxes it again on a coarser k-mesh, and its energy is corrected to the usual mesh by the change that r²SCAN shows between the two. That leaves an error of about 2 meV per atom in an insulator, and up to 20 in a metal. Where both functionals give a crystal no moments and a gap of over 0.15 eV, and r²SCAN shows that the coarser mesh displaces its structure, that is corrected in the same way.", "caveats": ["This is the usual orthorhombic Ca₂Ge. A hexagonal structure has also been reported, whose bonds are implausible."]}, "structure": {"cell": {"a": 7.666, "b": 4.834, "c": 9.011}, "sites": [["Ca", "4c", 0.0187, 0.25, 0.1767], ["Ca", "4c", 0.153, 0.25, 0.5753], ["Ge", "4c", 0.254, 0.25, 0.8963]], "relaxed_in": "r²SCANh", "starting_structure": "a calculated one from the Materials Project", "before_relaxation": {"space_group": "Pnma", "cell": {"a": 7.649, "b": 4.851, "c": 9.014}, "sites": [["Ca", "4c", 0.0182, 0.25, 0.1783], ["Ca", "4c", 0.1544, 0.25, 0.5762], ["Ge", "4c", 0.2535, 0.25, 0.8978]]}}, "values": {"volume_Å3_per_atom": 27.83, "density_g_per_cm3": 3.04, "formation_energy_eV_per_atom": -0.727, "band_gap_eV": 0.97, "least_direct_gap_eV": 0.97, "magnetic_order": "none"}, "notes_on_the_results": {"notes": ["Relaxed Ca₂Ge: space group Pnma, 12 atoms in the primitive cell, 27.83 Å³ per atom, 3.04 g/cm³", "Neighbours: Ca1 has 5 Ge (1 at 3.10, 2 at 3.26 and 2 at 3.58 Å) and 6 Ca (2 at 3.55, 3 at 3.61 and 1 at 3.74 Å). Ca2 has 4 Ge (3 at 2.99 and 1 at 3.07 Å) and 8 Ca at 3.55 to 3.74 Å. Ge has 9 Ca at 2.99 to 3.58 Å.", "Formation energy: −0.727 eV per atom, from fcc Ca (space group Fm-3m) and Ge (space group Fd-3m).", "Magnetism: no moments.", "r²SCAN had relaxed the crystal to 27.79 Å³ per atom.", "Band gap (r²SCANh): 0.97 eV, direct, at Γ. On this structure r²SCAN's gap is 0.61 eV, and direct."]}, "run_times": {"this_calculation": ["r²SCAN single point, 4 runs (12 atoms): from 10 s (45 k-points) to 19 s (128 k-points) on 4 vCPUs (Intel Xeon), summing to 64 s.", "r²SCAN relaxation (12 atoms, 60 k-points, 5 steps): 12 s on 16 vCPUs (Intel Xeon).", "r²SCANh relaxation (12 atoms, 45 k-points, 3 steps): 39 s on 16 vCPUs (AMD EPYC).", "r²SCAN single point with band energies (12 atoms, 72 k-points, bands at 87 k-points): 8 s on 16 vCPUs (AMD EPYC).", "r²SCAN single point with band energies (12 atoms, 72 k-points, bands at 4 k-points): 12 s on 4 vCPUs (Intel Xeon).", "r²SCANh single point (12 atoms, 54 k-points): 23 s on 16 vCPUs (AMD EPYC).", "r²SCANh single point with band energies (12 atoms, 54 k-points, bands at 3 k-points): 38 s on 16 vCPUs (Intel Xeon).", "Together these used 37 vCPU-minutes."]}}